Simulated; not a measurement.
{"formula": "FePt3", "space_group": "Pm-3m", "property": "relaxed structure and ground state", "method": {"name": "MS2", "program": "VASP 6.6.1", "in_general": "The crystal is relaxed with density functional theory in VASP, a plane-wave PAW code, using MS2, a meta-GGA functional, with spin. DFT starts from a learned potential's guess (PET-MAD or PET-OMat) where that lies near the starting structure, and from the starting structure too where the guess goes far. A few collinear magnetic orders are tried wherever a moment survives, and the relaxation keeps the starting symmetry unless such an order lowers it. All this is at 0 K, for perfectly ordered crystals, without zero-point energy, spin–orbit coupling, a Hubbard U or long-range dispersion forces. VASP gives the energies, forces and stresses, and our own optimiser moves the atoms and the cell, with the stress corrected for the finite cutoff. In our tests, runs on one structure settled in states up to 0.17 eV per atom apart, and volumes were up to 8% too small.", "caveats": ["In our tests on magnetic metals, MS2's runs in VASP on one structure settled in states up to 0.17 eV per atom apart."]}, "caution": "Some of these results are doubtful; see the notes after them.", "values": {"volume_Å3_per_atom": 14.3, "density_g_per_cm3": 18.61, "formation_energy_eV_per_atom": -0.251, "band_gap_eV": 0.0, "magnetic_order": "antiferromagnetic", "net_spin_moment_μB_per_formula_unit": 0.0, "largest_atomic_spin_moment_μB": 3.49}, "structure": {"cell": {"a": 3.853}, "sites": [["Fe", "1a", 0, 0, 0], ["Pt", "3c", 0, 0.5, 0.5]], "relaxed_in": "MS2", "starting_structure": "a measured one from the Crystallography Open Database", "before_relaxation": {"space_group": "Pm-3m", "cell": {"a": 3.864}, "sites": [["Fe", "1a", 0, 0, 0], ["Pt", "3c", 0, 0.5, 0.5]]}}, "measured": ["Measured at an unlisted temperature: a = 3.864 Å (The Canadian Mineralogist 13, 117, 1975; COD 9013737). The relaxed volume is 0.8% smaller."], "notes_on_the_results": {"notes": ["Relaxed FePt₃: space group Pm-3m, 4 atoms in the primitive cell, 14.30 Å³ per atom, 18.61 g/cm³", "Neighbours: Fe has 12 Pt at 2.72 Å [cuboctahedron]. Pt has 4 Fe at 2.72 Å and 8 Pt at 2.72 Å [cuboctahedron]. The shortest Fe–Fe distance is 3.85 Å.", "Formation energy: −0.251 eV per atom, from ferromagnetic bcc Fe (space group Im-3m) and fcc Pt (space group Fm-3m).", "Magnetism: antiferromagnetic, with no net moment. Spins are opposed in 1/3 of the Fe–Fe pairs at 3.85 Å and in 2/3 at 5.45 Å. The spins form alternating (100) layers, 3.9 Å apart. The moments within atomic spheres, whose radii are about 0.4 of each atom's shortest bond and so grow with it, are Fe ±3.49; Pt ±0.15 and 0.00 μB.", "This is the lowest state found from six collinear starts. On the structure relaxed from parallel spins, rougher runs with fewer k-points give the states these energies in meV per Fe, by the share of Fe–Fe pairs that are opposed: 2/3 at 3.86 Å, −69; this order (1/3 at 3.86 Å), −68; parallel, 0; all at 3.86 Å, +37. With each relaxed and with the full k-points, this state lies 71 meV per Fe below parallel spins. The order that is lowest in the list has no final run to set against this one, so the pattern of the opposed spins is in doubt. The list leaves out the state without moments, which lies at +1333.", "This order strains the crystal by up to 0.6%, which is averaged out in the structure above.", "Band gap (MS2): none, so it is a metal. The density of states at the Fermi level, averaged over about 0.1 eV, is 0.74 per eV per atom."], "on_the_method": {"caveats": ["The order that is lowest in the list has no final run to set against this one, so the pattern of the opposed spins is in doubt."]}}, "run_times": {"this_calculation": ["VASP, MS2 single point, 9 runs (light settings): from 76 s (4 atoms, 500 k-points) to 33 min (8 atoms, 216 k-points, spin-polarised) on 4 vCPUs, summing to 74 min.", "VASP, MS2 single point (8 atoms, 432 k-points, spin-polarised): 19 min on 16 vCPUs (Intel Xeon).", "The learned potential PET-OMat, finite-difference Hessian to precondition DFT's relaxation, 4 runs: from 8 s (4 atoms) to 10 s (8 atoms) on 4 vCPUs (AMD EPYC), summing to 35 s.", "VASP, MS2 relaxation, 4 runs (spin-polarised): from 5.1 min (4 atoms, 500 k-points, 3 steps) to 52 min (8 atoms, 432 k-points, 4 steps) on 16 vCPUs, summing to 93 min.", "VASP, MS2 single point with band energies, 3 runs (8 atoms, 432 k-points, bands at 121 k-points, spin-polarised): 20 to 46 min each on 16 vCPUs (AMD EPYC), summing to 89 min.", "Together these used 58 vCPU-hours."]}}